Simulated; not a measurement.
{"formula": "Sr2CuHfS5", "space_group": "Cmc2_1", "property": "relaxed structure and formation energy", "method": {"name": "r²SCAN", "program": "dft", "known_error": "On compounds other than oxides and halides in our tests, it missed measured formation enthalpies by 0.06 eV per atom and volumes by 1.6% on average. Its competing phases and elements may have used any of our builds. Put on one zero, their energies agreed within 0.13 meV per atom in nine of ten, but about one magnetic run in fifty ended in another state."}, "notes": ["A learned potential took the relaxation's first steps, and DFT finished it. No distortion of lower symmetry was looked for, except any that an order of spins or orbitals brings, so the crystal may be unstable against one.", "The values with spin–orbit coupling rest on a further run, with no atom moved. All the others leave it out.", "The hull is built from a list of measured and predicted phases of these elements, in the same method. Most of those were relaxed by a learned potential and then loosely by DFT, which in a few left the potential's cell as it was.", "In our tests the cohesive energies of 22 transition metals missed by 0.4 eV per atom on average, and a compound carries its elements' errors in proportion.", "The states at the Fermi level are averaged over about 0.1 eV.", "A label such as Sr1 counts that element's sites, in the structure's order.", "Our list of phases has no other structure of this formula, so none was compared."], "structure": {"cell": {"a": 3.824, "b": 17.266, "c": 12.119}, "sites": [["Sr", "4a", 0, 0.1153, 0], ["Sr", "4a", 0, 0.124, 0.3637], ["Cu", "4a", 0, 0.4427, 0.251], ["Hf", "4a", 0, 0.2012, 0.6712], ["S", "4a", 0, 0.0504, 0.6553], ["S", "4a", 0, 0.2947, 0.029], ["S", "4a", 0, 0.305, 0.3154], ["S", "4a", 0, 0.3456, 0.679], ["S", "4a", 0, 0.5003, 0.4144]], "relaxed_in": "r²SCAN", "before_relaxation": {"source": "a calculated one from the Alexandria database", "space_group": "Cmc2_1", "cell": {"a": 3.837, "b": 17.362, "c": 12.141}, "sites": [["Sr", "4a", 0, 0.1157, 0], ["Sr", "4a", 0, 0.1232, 0.3633], ["Cu", "4a", 0, 0.4397, 0.2503], ["Hf", "4a", 0, 0.2006, 0.6707], ["S", "4a", 0, 0.0511, 0.6533], ["S", "4a", 0, 0.2946, 0.0284], ["S", "4a", 0, 0.3044, 0.3151], ["S", "4a", 0, 0.3451, 0.6787], ["S", "4a", 0, 0.4996, 0.4138]]}}, "values": {"formation_energy_eV_per_atom": -1.731, "energy_above_hull_meV_per_atom": 47, "cohesive_energy_eV_per_atom": 4.91, "band_gap_eV": 0.0, "states_at_fermi_level_per_eV_per_atom": 0.33, "unenhanced_sommerfeld_coefficient_mJ_per_K2_per_mol_of_atoms": 0.78, "density_g_per_cm3": 4.79, "volume_Å3_per_atom": 22.23, "magnetic_order": "none", "formation_energy_with_spin_orbit_eV_per_atom": -1.729, "band_gap_with_spin_orbit_eV": 0.0, "states_at_fermi_level_with_spin_orbit_per_eV_per_atom": 0.33, "dimensions_of_bonding": 3, "is_polar": true, "nearest_neighbours_Å": {"Cu–S": 2.22, "Hf–S": 2.49, "Sr–S": 2.93}, "neighbours": {"Sr1": "8 S at 2.95 to 3.42 Å", "Sr2": "8 S (7 at 2.93 to 3.18 and 1 at 3.76 Å) [1 more S at 3.93 Å]", "Cu": "4 S (1 at 2.22, 2 at 2.24 and 1 at 2.50 Å) and 2 Hf at 3.28 Å [CuS₄ tetrahedron, uneven bonds, angles 99 to 117°]", "Hf": "6 S at 2.49 to 2.61 Å and 2 Cu at 3.28 Å [HfS₆ octahedron, angles 85 to 96°]", "S1": "2 Cu at 2.24 Å (117° apart), 1 Hf at 2.61 Å and 2 Sr at 3.42 and 3.76 Å", "S2": "2 Hf at 2.58 Å (96° apart) and 3 Sr (2 at 3.10 and 1 at 3.12 Å)", "S3": "1 Cu at 2.50 Å, 2 Hf at 2.59 Å and 3 Sr (1 at 3.18 and 2 at 3.25 Å)", "S4": "1 Hf at 2.49 Å and 4 Sr (2 at 2.97 and 2 at 2.99 Å)", "S5": "1 Cu at 2.22 Å and 4 Sr (2 at 2.93 and 2 at 2.95 Å)"}, "shortest_distances_of_other_pairs_Å": {"Sr–Cu": 3.71, "Sr–Sr": 3.82, "Cu–Cu": 3.82, "Hf–Hf": 3.82, "Sr–Hf": 3.96}, "lowest_mixture_of_other_formulas": [{"formula": "SrHfS3", "space_group": "Pnma", "share_of_atoms": 0.556, "formation_energy_eV_per_atom": -2.097, "structure_is_from": "OQMD"}, {"formula": "SrS", "space_group": "Fm-3m", "share_of_atoms": 0.222, "formation_energy_eV_per_atom": -2.464, "structure_is_from": "the Materials Project"}, {"formula": "CuS", "space_group": "R-3m", "share_of_atoms": 0.222, "formation_energy_eV_per_atom": -0.293, "structure_is_from": "our own calculations"}], "energy_above_that_mixture_meV_per_atom": 47}, "notes_on_the_results": {"notes": ["Through its 8 S, Sr1 shares faces with 3 Sr, edges with 3 Sr, 2 Cu and 3 Hf, and corners with 4 Sr, 2 Cu and 3 Hf. Through its 8 S, Sr2 shares faces with 3 Sr and 1 Hf, edges with 3 Sr and 2 Hf, and corners with 4 Sr, 5 Cu and 2 Hf. Through its 4 S, Cu shares edges with 2 Sr and 2 Hf, and corners with 7 Sr and 2 Cu (Cu–S–Cu 117°). Through its 6 S, Hf shares a face with 1 Sr, edges with 5 Sr, 2 Cu and 2 Hf, and corners with 5 Sr.", "The formation energy is relative to fcc Sr (ferromagnetic in r²SCAN, unlike the real metal; the moments lower that metal by about 8 meV per Sr atom), fcc Cu, hcp Hf and orthorhombic S₈.", "The CuS in the mixture lies 8 meV per atom below a measured form, which is in space group P6_3/mmc (COD 9009723).", "No lower state came from starting with parallel or opposed spins."]}, "run_times": {"relaxation_and_ground_state": ["The learned potential PET-MAD, first guess at the structure, which DFT may not use (18 atoms): 20 s on 4 vCPUs (AMD EPYC).", "r²SCAN single point, 2 runs (18 atoms): 41 s (24 k-points, spin-polarised) and 43 s (80 k-points, light settings) on 4 vCPUs (AMD EPYC).", "r²SCAN single point, 9 runs: from 22 s (18 atoms, 80 k-points, spin-polarised, light settings) to 76 s (36 atoms, 40 k-points, spin-polarised, light settings) on 16 vCPUs (AMD EPYC), summing to 6.6 min.", "r²SCAN relaxation (18 atoms, 120 k-points, 6 steps): 37 s on 16 vCPUs (AMD EPYC).", "r²SCAN single point with band energies (18 atoms, 120 k-points, bands at 133 k-points): 49 s on 16 vCPUs (AMD EPYC).", "r²SCAN single point with density of states (18 atoms, 81 k-points, 648-point k-mesh for the density of states): 41 s on 16 vCPUs (AMD EPYC).", "r²SCAN+SOC single point with density of states (18 atoms, 81 k-points, 648-point k-mesh for the density of states): 2.9 min on 16 vCPUs (AMD EPYC).", "Together these used 3.2 vCPU-hours."]}}